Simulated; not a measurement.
{"formula": "La5Co2B6", "space_group": "R-3m", "property": "Bader charges", "method": {"name": "r²SCAN, with Bader's analysis of the density", "program": "our DFT code", "known_error": "In our tests on over 100 crystals, our DFT code's and VASP's mean charges of an element differed by 0.01 e in the median, and by about 0.3 e at most, in perchlorates, where our DFT code's match a calculation with all the electrons."}, "notes": ["Sites are numbered by element in the order of the structure's list, and are given only where an element's atoms differ by 0.05 e or more.", "A Bader charge is not an oxidation state: in a salt it's usually smaller, and in an alloy it also counts how the atoms share the space.", "Our own script averages the atoms' charges, and gives any maximum of the density on a bond between two like atoms of a non-metal or metalloid to those atoms.", "Electrons between the atoms, as in an electride, count as an atom's unless the density has a maximum there.", "The remaining notes are on the crystal's structure and ground state.", "r²SCAN puts the magnetic metals Cr, Fe and Co too low in energy beside many of their compounds, so one that has been made can seem unstable, most of all where that element is among its competing phases."], "structure": {"cell": {"a": 5.44, "c": 25.928}, "sites": [["La", "3a", 0, 0, 0], ["La", "6c", 0, 0, 0.2488], ["La", "6c", 0, 0, 0.4187], ["Co", "6c", 0, 0, 0.1245], ["B", "18g", 0.3334, 0, 0.5]], "relaxed_in": "r²SCAN", "starting_structure": "a calculated one, made by putting other elements into a structure from the Materials Project or the Crystallography Open Database and relaxing it with the learned potential PET-OMat"}, "values": {"mean_charges_e": {"La": 0.76, "Co": -0.5, "B": -0.47}, "charges_of_unlike_sites_e": {"La1": 0.09, "La2": 0.93, "La3": 0.93}, "mean_basin_volumes_Å3": {"La": 27.7, "Co": 16.0, "B": 8.5}}, "ground_state": {"method": "r²SCAN", "program": "our DFT code", "energy_above_hull_meV_per_atom": 16, "magnetic_order": "none"}, "run_times": {"this_property": ["Our DFT code, r²SCAN single point with Bader charges (13 atoms, 500 k-points): 36 s on 4 vCPUs (AMD EPYC)."]}}